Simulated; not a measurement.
{"formula": "YRh3B2", "space_group": "P6/mmm", "property": "phonon spectrum", "method": {"name": "harmonic phonons by finite displacements in r²SCAN", "program": "The DFT code for the forces and phonopy 4.13 for the interpolation, with our own scripts for the force constants and sums", "known_error": "In our tests on crystals that r²SCAN makes metals without moments, the entropy at 298 K was typically 2% from the measured one and at worst 13% too low (13 crystals), the highest optical frequency at Γ, without any longitudinal shift, typically 4% and at worst 14% (14), and the zone's boundary wasn't tested."}, "notes": ["The force constants are from frozen waves at 6 distinct wavevectors, on a superlattice that is at least 10 Å across.", "The electrons are smeared by 0.15 eV, which weakens any anomaly that comes from the Fermi surface.", "The sums over the modes are given whether or not the crystal survives to each temperature, and leave out anharmonicity, thermal expansion and the electrons' part.", "The k-points can move a metal's low modes far: in our tests a denser mesh raised one by half in one metal, and made a large imaginary one real in another.", "An instability that the Fermi surface causes between the calculated wavevectors could be missed, as could a weak one to a uniform strain.", "The Debye temperature is that of a Debye spectrum with the same mean frequency, and can lie far from the usual one, which rests on the sound waves.", "The dispersion's lines are in the reciprocal axes of the conventional cell, and run from Γ up to the wave that doubles the primitive cell. A point with * is interpolated, which is least sure for the lowest branches, and can make a real mode imaginary."], "structure": {"cell": {"a": 5.394, "c": 3.114}, "sites": [["Y", "1a", 0, 0, 0], ["Rh", "3g", 0.5, 0, 0.5], ["B", "2c", "1/3", "2/3", 0]], "relaxed_in": "r²SCAN", "starting_structure": "a calculated one from the Materials Project"}, "values": {"has_imaginary_modes": false, "highest_frequency_cm-1": 673, "optical_frequencies_at_gamma_cm-1": [96, 114, 114, 126, 126, 133, 156, 156, 271, 271, 316, 462, 495, 495, 588], "frequencies_at_zone_boundary_cm-1": {"L": [60, 80, 99, 118, 135, 162, 170, 176, 208, 228, 230, 264, 368, 386, 391, 412, 557, 612], "M": [74, 91, 102, 104, 107, 132, 138, 158, 166, 195, 238, 273, 279, 395, 406, 478, 493, 536], "A": [87, 87, 101, 101, 107, 107, 117, 167, 234, 236, 236, 265, 356, 356, 413, 413, 512, 673]}, "dispersion_cm-1": {"(ζ, 0, 0)": {"ζ = 0": [0, 0, 0, 96, 114, 114, 126, 126, 133, 156, 156, 271, 271, 316, 462, 495, 495, 588], "ζ = 1/8*": [31, 32, 58, 100, 112, 113, 127, 131, 133, 165, 172, 270, 277, 313, 464, 490, 493, 583], "ζ = 1/4*": [57, 59, 104, 105, 108, 112, 133, 134, 143, 183, 204, 268, 298, 307, 472, 474, 488, 567], "ζ = 3/8*": [70, 80, 104, 107, 109, 130, 132, 149, 159, 195, 227, 270, 288, 349, 444, 481, 484, 548], "ζ = 1/2": [74, 91, 102, 104, 107, 132, 138, 158, 166, 195, 238, 273, 279, 395, 406, 478, 493, 536]}, "(ζ, ζ, 0)": {"ζ = 0": [0, 0, 0, 96, 114, 114, 126, 126, 133, 156, 156, 271, 271, 316, 462, 495, 495, 588], "ζ = 1/6*": [66, 74, 101, 105, 113, 116, 131, 132, 152, 190, 212, 270, 300, 312, 467, 476, 484, 561], "ζ = 1/4*": [83, 103, 103, 112, 113, 130, 133, 138, 170, 191, 241, 278, 292, 361, 433, 472, 493, 536], "ζ = 1/3*": [84, 110, 110, 116, 116, 128, 141, 141, 175, 180, 263, 263, 303, 398, 398, 464, 513, 513], "ζ = 1/2": [74, 91, 102, 104, 107, 132, 138, 158, 166, 195, 238, 273, 279, 395, 406, 478, 493, 536]}, "(0, 0, ζ)": {"ζ = 0": [0, 0, 0, 96, 114, 114, 126, 126, 133, 156, 156, 271, 271, 316, 462, 495, 495, 588], "ζ = 1/8*": [41, 41, 66, 97, 101, 101, 124, 124, 150, 204, 204, 279, 279, 310, 477, 477, 509, 575], "ζ = 1/4": [68, 68, 85, 85, 103, 112, 115, 115, 188, 237, 237, 294, 337, 337, 430, 430, 545, 596], "ζ = 3/8*": [83, 83, 97, 97, 105, 105, 112, 150, 222, 237, 237, 274, 379, 379, 394, 394, 521, 655], "ζ = 1/2": [87, 87, 101, 101, 107, 107, 117, 167, 234, 236, 236, 265, 356, 356, 413, 413, 512, 673]}}, "density_of_states": {"bin_width_cm-1": 40, "percent_of_modes": [0, 7, 21, 14, 8, 10, 7, 4, 3, 9, 4, 3, 2, 4, 4, 2, 0]}, "mean_frequency_cm-1": 247, "mean_frequency_by_element_cm-1": {"Y": 131, "Rh": 163, "B": 431}, "debye_temperature_of_the_mean_frequency_K": 474, "widest_gap_cm-1": 0, "zero_point_energy_meV_per_atom": 45.9, "vibrational_free_energy_meV_per_atom": {"50 K": 46, "100 K": 43, "200 K": 28, "298 K": 3, "600 K": -111, "1000 K": -321}, "vibrational_entropy_J_per_K_mol_atoms": {"50 K": 2.7, "100 K": 8.8, "200 K": 19.6, "298 K": 27.7, "600 K": 43.8, "1000 K": 56.2}, "isochoric_heat_capacity_J_per_K_mol_atoms": {"50 K": 5.7, "100 K": 12.2, "200 K": 18.8, "298 K": 21.6, "600 K": 24.0, "1000 K": 24.6}, "isochoric_specific_heat_at_298_K_J_per_g_K": 0.309, "mean_on_site_force_constant_N_per_m": {"Y": 103, "Rh": 199, "B": 127}, "rms_displacement_along_one_axis_at_298_K_Å": {"Y": 0.086, "Rh": 0.074, "B": 0.087}, "rms_displacement_along_one_axis_at_0_K_Å": {"Y": 0.041, "Rh": 0.036, "B": 0.064}, "rms_displacement_by_axis_at_298_K_Å": {"Y": {"c": 0.063, "perpendicular to c": 0.096}, "Rh": {"c": 0.094, "perpendicular to c": 0.062}, "B": {"c": 0.074, "perpendicular to c": 0.093}}}, "ground_state": {"method": "r²SCAN", "program": "dft", "energy_above_hull_meV_per_atom": 2, "magnetic_order": "none"}, "notes_on_the_results": {"notes": ["The zone's boundary is listed only where a wave doubles the cell. The softest mode there has 82% of its kinetic energy on Y and 17% on Rh, and moves the atoms mostly perpendicular to c. Y moves furthest.", "The spectrum has no gap wider than 6 cm⁻¹."]}, "run_times": {"this_property": ["r²SCAN single point (6 atoms, 1,600 k-points): 13 s on 4 vCPUs (AMD EPYC).", "r²SCAN single point, 20 runs: from 17 s (6 atoms, 1,600 k-points) to 2.2 min (24 atoms, 400 k-points) on 16 vCPUs, summing to 16 min.", "phonopy, phonon spectrum and thermal properties from given force constants (6 atoms): 1 s on 4 vCPUs (Intel Xeon).", "phonopy, phonon density of states from given force constants (6 atoms): 1 s on 4 vCPUs (Intel Xeon).", "phonopy, phonon dispersion from given force constants (6 atoms): 1 s on 4 vCPUs (Intel Xeon).", "Together these used 4.2 vCPU-hours."]}}